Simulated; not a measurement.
{"formula": "Rb2MgGeBr6", "space_group": "Fm-3m", "property": "refractive index and optical absorption", "method": {"name": "r²SCAN+rVV10 by independent particles, moved to HSE06's gap, without excitons, local fields, phonons or spin–orbit coupling", "program": "dft", "known_error": "In our tests on 54 crystals with direct gaps over 1.2 eV, it missed the refractive index measured below the gap by 3% on average, while Abbe numbers were about a quarter too high, and absorption near the edge was often only half the measured."}, "notes": ["The onsets share the error of HSE06's gap. In our tests on 31 oxides and halides of Zn, Cd, Ga, In, Ge, Sn or Sb, HSE06's gap was nearly always narrower than the measured one, by 0.55 eV on average.", "The remaining notes are on the crystal's structure and ground state.", "The gap of a halide in r²SCAN+rVV10 is typically 25 to 35% too narrow, by our tests."], "structure": {"cell": {"a": 10.784}, "sites": [["Rb", "8c", 0.25, 0.25, 0.25], ["Mg", "4a", 0, 0, 0], ["Ge", "4b", 0.5, 0.5, 0.5], ["Br", "24e", 0.2453, 0, 0]], "relaxed_in": "r²SCAN+rVV10", "starting_structure": "a calculated one from the Alexandria database"}, "values": {"refractive_index_at_long_wavelengths": 1.98, "electronic_permittivity": 3.93, "refractive_index_at_589_nm": 2.07, "abbe_number": 14, "onset_of_direct_absorption_at_1_per_μm_eV": 3.58, "onset_above_band_gap_eV": 0.46, "onset_of_direct_absorption_at_10_per_μm_eV": 3.68, "direct_absorption_at_589_nm_per_μm": 0, "efficiency_of_an_ideal_solar_cell_0.5_μm_thick_by_direct_absorption_percent": 0.8}, "ground_state": {"method": "r²SCAN+rVV10", "program": "dft", "energy_above_hull_meV_per_atom": 41, "magnetic_order": "none"}, "notes_on_the_results": {"notes": ["Every transition is moved up by 0.44 eV, which makes the least direct gap 3.58 eV, as in HSE06. The band gap in HSE06 is 3.12 eV, and without phonons nothing is absorbed between the two.", "The transition across r²SCAN+rVV10's least direct gap, at L, is allowed: its Kane energy 2|p|²/m is 2.44 eV, as a mean over polarisations.", "Up to 11 eV, the mean ε₂, smoothed by 0.1 eV, has peaks of 5.1 at 4.8 eV, 4.6 at 6.2 eV and 5.8 at 8.6 eV.", "Sunlight (AM1.5G) offers 1.3 mA/cm² above the band gap of 3.12 eV, of which a film 500 nm thick on a mirror, with no reflection at its front, absorbs 0.3 by direct transitions. With only the radiative loss of a perfect absorber with that gap, a film's efficiency would be 0.8%. With so indirect a gap a real film also absorbs with a phonon's help, as silicon does, and could be far more efficient."]}, "run_times": {"this_property": ["HSE06 single point with band energies (10 atoms, 3×3×3 k-mesh, bands at 3 k-points): 15 s on 16 vCPUs (Intel Xeon).", "r²SCAN+rVV10 single point with independent-particle optics (10 atoms, 4×4×4 k-mesh, 97 bands, k·p interpolation between the k-points): 26 s on 4 vCPUs (Intel Xeon).", "r²SCAN+rVV10 single point with independent-particle optics (10 atoms, 4×4×4 k-mesh, 1 k-point for the optics, 23 empty bands): 18 s on 4 vCPUs (Intel Xeon).", "Together these used 6.9 vCPU-minutes."]}}